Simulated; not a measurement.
{"formula": "Cu4FeSe4", "space_group": "I-42m", "property": "Bader charges", "method": {"name": "r²SCAN, with Bader's analysis of the density", "program": "our DFT code", "known_error": "In our tests on over 100 crystals, our DFT code's and VASP's mean charges of an element differed by 0.01 e in the median, and by about 0.3 e at most, in perchlorates, where our DFT code's match a calculation with all the electrons."}, "notes": ["A Bader charge is not an oxidation state: in a salt it's usually smaller, and in an alloy it also counts how the atoms share the space.", "Our own script averages the atoms' charges, and gives any maximum of the density on a bond between two like atoms of a non-metal or metalloid to those atoms.", "Electrons between the atoms, as in an electride, count as an atom's unless the density has a maximum there.", "The remaining notes are on the crystal's structure and ground state.", "r²SCAN can give a metal moments that are too large, or that the real one lacks, and can choose the wrong order."], "caution": "The crystal's structure or ground state is in some doubt; see the notes after the results.", "structure": {"cell": {"a": 5.56, "c": 11.159}, "sites": [["Cu", "4c", 0, 0.5, 0], ["Cu", "4e", 0, 0, 0.2436], ["Fe", "2a", 0, 0, 0], ["Se", "8i", 0.2473, 0.2473, 0.3748]], "relaxed_in": "r²SCAN", "starting_structure": "a calculated one from the Alexandria database"}, "values": {"mean_charges_e": {"Cu": 0.44, "Fe": 0.93, "Se": -0.67}, "mean_basin_volumes_Å3": {"Cu": 14.2, "Fe": 11.6, "Se": 26.0}}, "ground_state": {"method": "r²SCAN", "program": "our DFT code", "energy_above_hull_meV_per_atom": 12, "magnetic_order": "ferromagnetic"}, "notes_on_the_results": {"notes": ["The remaining notes are on the crystal's structure and ground state.", "The Fe ions lie on a symmetry axis and, by a rough count from the net moment, may have their d level partly filled. Uniform strains that split it led to no clearly lower state, but no run started from a Jahn–Teller distortion that alternates from ion to ion. So r²SCAN could have missed a gap that needs such a distortion, or an order of the orbitals or charges."]}, "run_times": {"this_property": ["Our DFT code, r²SCAN single point with Bader charges (9 atoms, 1,024 k-points, spin-polarised): 88 s on 16 vCPUs (AMD EPYC)."]}}